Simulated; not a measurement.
{"formula": "Cs3BaCa2H9", "space_group": "P-3m1", "property": "refractive index and optical absorption", "method": {"name": "r²SCAN by independent particles, moved to HSE06's gap, without excitons, local fields, phonons or spin–orbit coupling", "program": "dft", "known_error": "In our tests on 54 crystals with direct gaps over 1.2 eV, it missed the refractive index measured below the gap by 3% on average, while Abbe numbers were about a quarter too high, and absorption near the edge was often only half the measured."}, "notes": ["The onsets share the error of HSE06's gap. In our tests on 150 semiconductors to which it gave 1 to 4 eV, HSE06 missed the measured gap by 0.3 eV on average, and was up to about 1 eV too narrow in ionic ones.", "The remaining notes are on the crystal's structure and ground state.", "The gap in r²SCAN is typically 20 to 30% too narrow, by our tests."], "values": {"refractive_index_at_long_wavelengths": 1.74, "electronic_permittivity": 3.04, "refractive_index_at_589_nm": 1.8, "birefringence_at_long_wavelengths": 0.001, "birefringence_at_589_nm": 0.001, "abbe_number": 19, "onset_of_direct_absorption_at_1_per_μm_eV": 3.78, "onset_above_band_gap_eV": 0.02, "onset_of_direct_absorption_at_10_per_μm_eV": 4.29, "direct_absorption_at_589_nm_per_μm": 0, "efficiency_of_an_ideal_solar_cell_0.5_μm_thick_by_direct_absorption_percent": 0.3}, "structure": {"cell": {"a": 6.739, "c": 8.31}, "sites": [["Cs", "1a", 0, 0, 0], ["Cs", "2d", "1/3", "2/3", 0.3266], ["Ba", "1b", 0, 0, 0.5], ["Ca", "2d", "1/3", "2/3", 0.8454], ["H", "3e", 0.5, 0, 0], ["H", "6i", 0.1776, 0.8224, 0.6848]], "relaxed_in": "r²SCAN", "starting_structure": "a calculated one from the Alexandria database"}, "ground_state": {"method": "r²SCAN", "program": "dft", "energy_above_hull_meV_per_atom": 33, "magnetic_order": "none"}, "notes_on_the_results": {"notes": ["Every transition is moved up by 0.61 eV, which makes the least direct gap 3.76 eV, as in HSE06. That is also its band gap.", "The transition across r²SCAN's least direct gap, at M, is weak: its Kane energy 2|p|²/m is 0.86 eV, as a mean over polarisations (1.3 across c and 0.00 along c). The first transition at that point whose mean Kane energy is 1 eV or more lies 1.97 eV higher.", "The polarisations' onsets lie close together: their spread, from where one reaches 1 per μm to where all do, is 0.04 eV.", "Up to 11 eV, the mean ε₂, smoothed by 0.1 eV, has peaks of 6.0 at 7.5 eV and 1.5 at 9.8 eV."]}, "run_times": {"this_property": ["HSE06 single point with band energies (15 atoms, 18 k-points, bands at 2 k-points): 12 s on 16 vCPUs (Intel Xeon).", "r²SCAN single point with independent-particle optics (15 atoms, 72 k-points, 110 bands, k·p interpolation between the k-points): 71 s on 4 vCPUs (Intel Xeon).", "r²SCAN single point with independent-particle optics (15 atoms, 72 k-points, 1 k-point for the optics, 44 empty bands): 18 s on 4 vCPUs (Intel Xeon).", "Together these used 9.1 vCPU-minutes."]}}